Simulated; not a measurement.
{"formula": "Cu3VTe3Se", "space_group": "R3m", "property": "piezoelectric response", "method": {"name": "r²SCAN, from the Berry phases and stresses of strained cells, the Born charges and the vibrations at Γ, at 0 K", "program": "dft", "known_error": "In our tests of r²SCAN on three crystals like wurtzite, d₃₃ was 2 to 20% from the measured one, and a soft crystal's coefficients, or those whose electrons' and atoms' parts largely cancel, can be much further off."}, "notes": ["The coefficients are the independent ones of one domain, in Voigt's notation, with x along a and y in the plane of a and b. e is for a held strain, and d for a free crystal. Both change sign in the inverted crystal.", "The values leave out spin–orbit coupling.", "The remaining notes are on the crystal's structure and ground state.", "r²SCAN puts Cu's and Ag's filled d levels too high, so such a compound's gap is typically 0.6 to 1.1 eV too narrow, and can close."], "values": {"largest_longitudinal_e_C_per_m2": 0.21, "largest_longitudinal_d_pC_per_N": 4.6, "largest_shear_d_pC_per_N": 7.0, "size_of_hydrostatic_d_pC_per_N": 1.4, "largest_longitudinal_g_mV_m_per_N": 52.0, "largest_thickness_coupling_k2_percent": 0.8, "largest_shear_thickness_coupling_k2_percent": 1.2, "largest_clamped_film_e31f_C_per_m2": 0.19, "largest_harvesting_figure_GPa": 0.39, "e_C_per_m2": {"e15": 0.11, "e22": 0.09, "e31": 0.05, "e33": -0.21}, "d_pC_per_N": {"d15": 5.4, "d22": 2.0, "d31": 1.6, "d33": -4.6}, "elastic_constants_GPa": {"C11": 68.4, "C12": 23.0, "C13": 19.8, "C33": 59.1, "C44": 20.6, "C14": 0.6}}, "structure": {"cell": {"a": 8.174, "c": 10.265}, "sites": [["Cu", "9b", 0.1638, 0.8362, 0], ["V", "3a", 0, 0, 0.1662], ["Te", "9b", 0.1704, 0.8296, 0.2496], ["Se", "3a", 0, 0, 0.9379]], "relaxed_in": "r²SCAN", "starting_structure": "a calculated one from the Materials Project"}, "ground_state": {"method": "r²SCAN", "program": "dft", "energy_above_hull_meV_per_atom": 2, "magnetic_order": "none"}, "notes_on_the_results": {"notes": ["The longitudinal e is largest in size along c, at −0.21 C/m². Of that, +0.20 comes from the electrons with the atoms held, and −0.41 from the atoms' shifts, to which the vibration at 111 cm⁻¹ (42% Te, 28% Se and 22% Cu, by kinetic energy) gives −0.22.", "A plate's most nearly longitudinal thickness vibration has a coupling k² of up to 0.8%, with the plate's normal along c. Along it, the static permittivity with the cell held is 10.0, and the stiffness against stretching is 59 GPa. A shear thickness vibration's k² is up to 1.2%, with the normal along (x, y, z) = (0.00, 0.53, 0.85). Its motion is along (x, y, z) = (0.00, 0.83, −0.56), with an e of 0.15 C/m² in size and a stiffness at zero field of 21.5 GPa. The static permittivity along that normal is 10.1.", "In a film that its substrate holds in the plane, the transverse coefficient e₃₁,f, which is the charge on its faces for a stretch in the plane, is up to 0.19 C/m² in size, with the film's normal along (x, y, z) = (0.84, 0.00, 0.54). With that normal, e₃₁,f is −0.19 C/m² for a stretch along (x, y, z) = (−0.53, −0.19, 0.83), against +0.01 for one across that. Of the −0.19, +0.16 comes from the electrons with the atoms held, and −0.35 from the atoms' shifts. The harvesting figure e₃₁,f²/ε is up to 0.39 GPa, with the normal along (x, y, z) = (0.84, 0.00, 0.54), where the film's relative permittivity is 10.3.", "In size, the largest longitudinal d is 4.6 pC/N, along c. The largest voltage coefficient g of a plate with electrodes on its faces, which is d over the free crystal's permittivity, both along its normal, is 52.0 mV m/N, along c. The largest shear coefficient of any cut is 7.0 pC/N in size, with the field along (x, y, z) = (0.00, 0.54, 0.84), and the shear in a plane that contains the field. The hydrostatic coefficient, which is the polarisation that an equal pressure on all sides gives, is 1.4 pC/N in size. For a field along the polar axis, in whichever sense gives the larger result, the least of the three principal strain coefficients is −1.6 pC/N."]}, "run_times": {"this_property": ["r²SCAN DFPT Γ-point phonons, permittivity and Born charges with their ground state (8 atoms, 108 k-points, 256-point k-mesh for the density and further k-points of its own for the field's response): 55 s on 16 vCPUs (AMD EPYC).", "r²SCAN single point with Berry-phase polarisation, 5 runs (8 atoms, 6×6×6 k-mesh): 22 to 46 s each on 4 vCPUs (AMD EPYC), summing to 3.2 min.", "Together these used 28 vCPU-minutes."]}}